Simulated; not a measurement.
{"formula": "MgNbRu2", "space_group": "Fm-3m", "property": "relaxed structure and formation energy", "method": {"name": "r²SCAN", "program": "dft", "known_error": "On alloys and other crystals with few anions or none in our tests, it missed measured formation enthalpies by 0.05 eV per atom and volumes by 1.5% on average. Its competing phases and elements may have used any of our builds. Put on one zero, their energies agreed within 0.13 meV per atom in nine of ten, but about one magnetic run in fifty ended in another state."}, "notes": ["A learned potential took the relaxation's first steps, and DFT finished it. No distortion of lower symmetry was looked for, except any that an order of spins or orbitals brings, so the crystal may be unstable against one.", "The hull is built from a list of measured and predicted phases of these elements, in the same method. Most of those were relaxed by a learned potential and then loosely by DFT, which in a few left the potential's cell as it was.", "In our tests the cohesive energies of 22 transition metals missed by 0.4 eV per atom on average, and a compound carries its elements' errors in proportion.", "The states at the Fermi level are averaged over about 0.1 eV.", "The formation energy is relative to hcp Mg, bcc Nb and hcp Ru.", "The relaxed crystal is itself among the listed phases, one from the Materials Project."], "caution": "Some of these results are doubtful; see the notes after them.", "structure": {"cell": {"a": 6.228}, "sites": [["Mg", "4a", 0, 0, 0], ["Nb", "4b", 0.5, 0.5, 0.5], ["Ru", "8c", 0.25, 0.25, 0.25]], "relaxed_in": "r²SCAN", "before_relaxation": {"source": "a calculated one from the Open Quantum Materials Database", "space_group": "Fm-3m", "cell": {"a": 6.264}, "sites": [["Mg", "4a", 0, 0, 0], ["Nb", "4b", 0.5, 0.5, 0.5], ["Ru", "8c", 0.25, 0.25, 0.25]]}}, "values": {"formation_energy_eV_per_atom": -0.303, "energy_above_hull_meV_per_atom": 9, "cohesive_energy_eV_per_atom": 5.49, "band_gap_eV": 0.0, "states_at_fermi_level_per_eV_per_atom": 0.68, "unenhanced_sommerfeld_coefficient_mJ_per_K2_per_mol_of_atoms": 1.61, "density_g_per_cm3": 8.78, "volume_Å3_per_atom": 15.1, "magnetic_order": "none", "dimensions_of_bonding": 3, "is_polar": false, "nearest_neighbours_Å": {"Mg–Ru": 2.7, "Nb–Ru": 2.7}, "neighbours": {"Mg": "8 Ru at 2.70 Å and 6 Nb at 3.11 Å", "Nb": "8 Ru at 2.70 Å and 6 Mg at 3.11 Å", "Ru": "4 Nb at 2.70 Å, 4 Mg at 2.70 Å and 6 Ru at 3.11 Å"}, "lowest_mixture_of_other_formulas": [{"formula": "MgNb2Ru3", "space_group": "P4/mmm", "share_of_atoms": 0.75, "formation_energy_eV_per_atom": -0.361, "structure_is_from": "OQMD"}, {"formula": "Mg3Ru2", "space_group": "P4_132", "share_of_atoms": 0.208, "formation_energy_eV_per_atom": -0.138, "structure_is_from": "the Materials Project"}, {"formula": "Ru", "share_of_atoms": 0.042}], "energy_above_that_mixture_meV_per_atom": -3}, "notes_on_the_results": {"notes": ["The crystal lies 9 meV per atom above another structure of this formula, one from OQMD in space group P4/mmm. That structure has a formation energy of −0.312 eV per atom and 15.3 Å³ per atom, and is listed with 4 atoms in its primitive cell. On its own mesh of k-points, that structure's gap is zero in r²SCAN.", "No lower state came from starting with parallel spins."]}, "run_times": {"relaxation_and_ground_state": ["The learned potential PET-MAD, first guess at the structure, which DFT may not use (4 atoms): 13 s on 4 vCPUs (AMD EPYC).", "r²SCAN single point, 4 runs (4 atoms): from 3 s (8×8×8 k-mesh, light settings) to 6 s (8×8×8 k-mesh, spin-polarised, light settings) on 4 vCPUs (AMD EPYC), summing to 20 s.", "r²SCAN relaxation, 2 runs (4 atoms): 8 s (9×9×9 k-mesh, 5 steps) and 12 s (15×15×15 k-mesh, 3 steps) on 4 vCPUs (AMD EPYC).", "r²SCAN single point with band energies (4 atoms, 9×9×9 k-mesh, bands at 132 k-points): 6 s on 4 vCPUs (AMD EPYC).", "Together these used 3.9 vCPU-minutes."]}}